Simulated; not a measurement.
{"formula": "Sc2MgGe2", "space_group": "P4/mbm", "property": "band gap", "method": {"name": "HSE06, without phonons or spin–orbit coupling", "program": "dft", "known_error": "In our tests HSE06 closed several narrow gaps, of up to 0.3 eV, and an optical one of 0.75 eV. A zero can also be false where the real crystal has a lower symmetry."}, "structure": {"cell": {"a": 6.968, "c": 3.973}, "sites": [["Sc", "4g", 0.1765, 0.6765, 0], ["Mg", "2b", 0, 0, 0.5], ["Ge", "4h", 0.3745, 0.8745, 0.5]], "relaxed_in": "r²SCAN", "starting_structure": "a calculated one, made by putting other elements into a structure from the Materials Project or the Crystallography Open Database and relaxing it with the learned potential PET-OMat"}, "values": {"band_gap_eV": 0.0}, "ground_state": {"method": "r²SCAN", "program": "dft", "energy_above_hull_meV_per_atom": 0, "band_gap_eV": 0.0, "magnetic_order": "none"}, "run_times": {"this_property": ["HSE06 single point with band energies (10 atoms, 108 k-points, bands at 7 k-points): 78 s on 16 vCPUs (AMD EPYC)."]}}